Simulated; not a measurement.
{"formula": "Zn2Si2SbAs3", "space_group": "C2", "property": "relaxed structure and formation energy", "method": {"name": "r²SCAN", "program": "dft", "known_error": "On compounds other than oxides and halides in our tests, it missed measured formation enthalpies by 0.06 eV per atom and volumes by 1.6% on average. Its competing phases and elements may have used one too. Put on one zero, their energies agreed within 0.13 meV per atom in nine of ten, but about one magnetic run in fifty ended in another state."}, "notes": ["A learned potential took the relaxation's first steps, and DFT finished it. No distortion of lower symmetry was looked for, except any that an order of spins or orbitals brings, so the crystal may be unstable against one.", "The values with spin–orbit coupling rest on a further run, with no atom moved. All the others leave it out.", "The hull is built from a list of measured and predicted phases of these elements, in the same method. Most of those were relaxed by a learned potential and then loosely by DFT, which in a few left the potential's cell as it was.", "A label such as As1 counts that element's sites, in the structure's order.", "Our list of phases has no other structure of this formula, so none was compared."], "caution": "Some of these results are doubtful; see the notes after them.", "values": {"formation_energy_eV_per_atom": -0.195, "energy_above_hull_meV_per_atom": 32, "cohesive_energy_eV_per_atom": 3.12, "band_gap_eV": 1.03, "gap_is_direct": true, "least_direct_gap_eV": 1.03, "density_g_per_cm3": 4.84, "volume_Å3_per_atom": 22.87, "magnetic_order": "none", "formation_energy_with_spin_orbit_eV_per_atom": -0.195, "band_gap_with_spin_orbit_eV": 0.94, "least_direct_gap_with_spin_orbit_eV": 0.94, "dimensions_of_bonding": 3, "is_polar": true, "nearest_neighbours_Å": {"Si–As": 2.37, "Zn–As": 2.44, "Si–Sb": 2.55}, "neighbours": {"Zn": "3 As (1 at 2.44, 1 at 2.47 and 1 at 2.48 Å) and 1 Sb at 2.60 Å [ZnAs₃Sb tetrahedron, angles 104 to 114°]", "Si": "3 As (1 at 2.37, 1 at 2.38 and 1 at 2.39 Å) and 1 Sb at 2.55 Å [SiAs₃Sb tetrahedron]", "Sb": "2 Si at 2.55 Å and 2 Zn at 2.60 Å", "As1": "2 Si at 2.37 Å and 2 Zn at 2.44 Å", "As2": "2 Si at 2.38 and 2.39 Å and 2 Zn at 2.47 and 2.48 Å"}, "shortest_distances_of_other_pairs_Å": {"Zn–Si": 3.84, "Zn–Zn": 3.91, "Si–Si": 3.93}, "lowest_mixture_of_other_formulas": [{"formula": "ZnSiAs2", "space_group": "I-42d", "share_of_atoms": 0.75, "formation_energy_eV_per_atom": -0.279, "structure_is_from": "the Materials Project"}, {"formula": "ZnSb2", "space_group": "P2_1/c", "share_of_atoms": 0.188, "formation_energy_eV_per_atom": -0.097, "structure_is_by_analogy": true}, {"formula": "Si", "share_of_atoms": 0.062}], "energy_above_that_mixture_meV_per_atom": 32}, "structure": {"cell": {"a": 12.498, "b": 5.71, "c": 5.738, "beta": 116.67}, "sites": [["Zn", "4c", 0.1306, 0, 0.8673], ["Si", "4c", 0.1291, 0.5255, 0.3906], ["Sb", "2a", 0, 0.2702, 0], ["As", "2b", 0, 0.755, 0.5], ["As", "4c", 0.2499, 0.2658, 0.7359]], "relaxed_in": "r²SCAN", "before_relaxation": {"source": "a calculated one, made by putting other elements into a structure from the Materials Project or the Crystallography Open Database and relaxing it with the learned potential PET-OMat", "space_group": "C2", "cell": {"a": 12.626, "b": 5.788, "c": 5.797, "beta": 116.5}, "sites": [["Zn", "4c", 0.13, 0, 0.8665], ["Si", "4c", 0.1293, 0.5258, 0.3898], ["Sb", "2a", 0, 0.2711, 0], ["As", "2b", 0, 0.7545, 0.5], ["As", "4c", 0.2497, 0.2668, 0.7361]]}}, "notes_on_the_results": {"notes": ["Through its 3 As, Zn shares corners with 3 Zn (Zn–As–Zn 104 to 110°) and 6 Si. Through its 3 As, Si shares corners with 6 Zn and 3 Si (Si–As–Si 111 to 113°). That count leaves out Sb.", "The formation energy is relative to hcp Zn, diamond Si, rhombohedral Sb and black As (not its usual form).", "No moments survive from a start with parallel spins.", "The band gap is direct, at Γ.", "Without spin–orbit coupling, a narrow gap in r²SCAN of a compound of Sb, Te, Hg or Tl can be too wide as well as too narrow."]}, "run_times": {"relaxation_and_ground_state": ["The learned potential PET-MAD, first guess at the structure, which DFT may not use (8 atoms): 10 s on 4 vCPUs (AMD EPYC).", "r²SCAN single point, 3 runs (8 atoms): from 5 s (32 k-points) to 16 s (200 k-points) on 4 vCPUs, summing to 32 s.", "r²SCAN relaxation (8 atoms, 48 k-points, 5 steps): 14 s on 4 vCPUs (Intel Xeon 6975P-C).", "r²SCAN single point with band energies, 2 runs (8 atoms, 48 k-points): 7 s (bands at 23 k-points) and 15 s (bands at 86 k-points) on 4 vCPUs.", "r²SCAN+SOC single point with band energies (8 atoms, 32 k-points, bands at 11 k-points): 14 s on 4 vCPUs (AMD EPYC 9R45).", "Together these used 6.1 vCPU-minutes."]}}